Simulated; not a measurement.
{"formula": "BaIr2B2", "space_group": "I4/mmm", "property": "electric field gradients and quadrupole couplings", "method": {"name": "r²SCAN", "program": "dft", "known_error": "These runs use's own PAW data, which differ from the ground state's."}, "notes": ["The gradients are for atoms at rest. Vzz is the tensor's principal value of largest size. A coupling is the size of eQVzz/h, for the isotope's tabulated quadrupole moment Q (Stone, IAEA, INDC(NDS)-0833, 2021).", "Spin–orbit coupling is left out, which can move the gradients at and beside Ir. In our tests it moved some heavy elements' by next to nothing, and Bi's in Bi₂Se₃ by over half."], "caution": "Some of these results are doubtful; see the notes after them.", "values": {"sites": {"Ba": {"Vzz_1e21_V_per_m2": -20.0, "asymmetry": 0.0, "isotope": "137Ba", "quadrupole_coupling_size_MHz": 114, "highest_NQR_line_MHz": 57.2}, "Ir": {"Vzz_1e21_V_per_m2": 33.6, "asymmetry": 0.0, "Vzz_axis": "along c", "isotope": "191Ir", "quadrupole_coupling_size_MHz": 663, "highest_NQR_line_MHz": 331}, "B": {"Vzz_1e21_V_per_m2": 1.22, "asymmetry": 0.0, "isotope": "11B", "quadrupole_coupling_size_MHz": 1.19, "highest_NQR_line_MHz": 0.597}}}, "structure": {"cell": {"a": 3.936, "c": 11.465}, "sites": [["Ba", "2a", 0, 0, 0], ["Ir", "4d", 0, 0.5, 0.25], ["B", "4e", 0, 0, 0.3174]], "relaxed_in": "r²SCAN", "starting_structure": "a calculated one from the Materials Project"}, "ground_state": {"method": "r²SCAN", "program": "dft", "energy_above_hull_meV_per_atom": 0, "magnetic_order": "none"}, "notes_on_the_results": {"notes": ["By Löwdin's projections in the DFT code, Ir's d orbitals hold 7.83 electrons, and dxy + dx²−y² − (dxz + dyz)/2 − dz² is −0.37, with z along the axis of Vzz. These counts move charge from anions to cations, so they compare only between sites with like neighbours, and to about 0.03 electron. A positive imbalance makes Vzz more positive, but uneven p orbitals, which aren't counted, often outweigh it.", "The gradient at Ir is less sure than the known error says.", "At Ba and B, a coarser mesh of k-points may change the gradient by up to a quarter, or by 0.04 × 10²¹ V/m² where it is small."]}, "run_times": {"this_property": ["r²SCAN single point with electric field gradients (5 atoms, 4,608 k-points): 29 s on 4 vCPUs (Intel Xeon).", "r²SCAN single point with electric field gradients on a coarser k-mesh as a check (5 atoms, 2,048 k-points): 28 s on 4 vCPUs (Intel Xeon).", "r²SCAN single point (5 atoms, 972 k-points): 6 s on 4 vCPUs (AMD EPYC).", "Together these used 4.2 vCPU-minutes."]}}